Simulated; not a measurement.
{"formula": "Mg8Au2Ga", "space_group": "Immm", "property": "electric field gradients and quadrupole couplings", "method": {"name": "r²SCAN", "program": "dft", "known_error": "These runs use's own PAW data, which differ from the ground state's."}, "notes": ["The gradients are for atoms at rest. Vzz is the tensor's principal value of largest size. A coupling is the size of eQVzz/h, for the isotope's tabulated quadrupole moment Q (Stone, IAEA, INDC(NDS)-0833, 2021). A site's number counts its element's sites in the structure's order.", "Spin–orbit coupling is left out, which can move the gradients at and beside Au. In our tests it moved some heavy elements' by next to nothing, and Bi's in Bi₂Se₃ by over half."], "caution": "Some of these results are doubtful; see the notes after them.", "structure": {"cell": {"a": 4.549, "b": 6.93, "c": 13.675}, "sites": [["Mg", "4g", 0, 0.2897, 0], ["Mg", "4i", 0, 0, 0.1622], ["Mg", "8l", 0, 0.2271, 0.3417], ["Au", "4j", 0.5, 0, 0.3193], ["Ga", "2b", 0, 0.5, 0.5]], "relaxed_in": "r²SCAN", "starting_structure": "a calculated one from the Alexandria database"}, "values": {"sites": {"Mg1": {"Vzz_1e21_V_per_m2": -1.54, "asymmetry": 0.66, "isotope": "25Mg", "quadrupole_coupling_size_MHz": 7.39, "highest_NQR_line_MHz": 2.07}, "Mg2": {"Vzz_1e21_V_per_m2": 0.43, "asymmetry": 0.35, "isotope": "25Mg", "quadrupole_coupling_size_MHz": 2.06, "highest_NQR_line_MHz": 0.605}, "Mg3": {"Vzz_1e21_V_per_m2": 0.88, "asymmetry": 0.49, "isotope": "25Mg", "quadrupole_coupling_size_MHz": 4.26, "highest_NQR_line_MHz": 1.22}, "Au": {"Vzz_1e21_V_per_m2": 5.12, "asymmetry": 0.64, "Vzz_axis": "along b", "isotope": "197Au", "quadrupole_coupling_size_MHz": 67.7, "highest_NQR_line_MHz": 36.1}, "Ga": {"Vzz_1e21_V_per_m2": -3.16, "asymmetry": 0.31, "isotope": "69Ga", "quadrupole_coupling_size_MHz": 13.1, "highest_NQR_line_MHz": 6.64}}}, "ground_state": {"method": "r²SCAN", "program": "dft", "energy_above_hull_meV_per_atom": 32, "magnetic_order": "none"}, "notes_on_the_results": {"notes": ["At Au, a coarser mesh of k-points changes the gradient by 13%.", "By Löwdin's projections in the DFT code, Au's d orbitals hold 9.81 electrons, and dxy + dx²−y² − (dxz + dyz)/2 − dz² is 0.00, with z along the axis of Vzz. These counts move charge from anions to cations, so they compare only between sites with like neighbours, and to about 0.03 electron. A positive imbalance makes Vzz more positive, but uneven p orbitals, which aren't counted, often outweigh it.", "The gradient at Au is less sure than the known error says. Those of linear gold(I) were 11 to 38% too small, and those of square-planar gold(III) up to 1.9 mm/s off, most of all where the measured one is near zero.", "At Mg1, Mg2, Mg3 and Ga, a coarser mesh of k-points may change the gradient by up to a quarter, or by 0.04 × 10²¹ V/m² where it is small."]}, "run_times": {"this_property": ["r²SCAN single point with electric field gradients (11 atoms, 960 k-points): 57 s on 4 vCPUs (Intel Xeon).", "r²SCAN single point with electric field gradients on a coarser k-mesh as a check (11 atoms, 432 k-points): 38 s on 4 vCPUs (Intel Xeon).", "r²SCAN single point (11 atoms, 432 k-points): 20 s on 4 vCPUs (AMD EPYC).", "Together these used 7.7 vCPU-minutes."]}}